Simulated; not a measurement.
{"formula": "Ba3InAlGe2", "space_group": "Imm2", "property": "relaxed structure and formation energy", "method": {"name": "r²SCAN", "program": "dft", "known_error": "On alloys and other crystals with few anions or none in our tests, it missed measured formation enthalpies by 0.05 eV per atom and volumes by 1.5% on average. Its competing phases and elements may have used any of our builds. Put on one zero, their energies agreed within 0.13 meV per atom in nine of ten, but about one magnetic run in fifty ended in another state."}, "notes": ["A learned potential took the relaxation's first steps, and DFT finished it. No distortion of lower symmetry was looked for, except any that an order of spins or orbitals brings, so the crystal may be unstable against one.", "The hull is built from a list of measured and predicted phases of these elements, in the same method. Most of those were relaxed by a learned potential and then loosely by DFT, which in a few left the potential's cell as it was.", "The states at the Fermi level are averaged over about 0.1 eV.", "A label such as Ba1 counts that element's sites, in the structure's order.", "Our list of phases has no other structure of this formula, so none was compared."], "structure": {"cell": {"a": 4.43, "b": 5.176, "c": 20.357}, "sites": [["Ba", "2a", 0, 0, 0], ["Ba", "2a", 0, 0, 0.369], ["Ba", "2b", 0, 0.5, 0.6824], ["In", "2b", 0, 0.5, 0.2474], ["Al", "2b", 0, 0.5, 0.1158], ["Ge", "2a", 0, 0, 0.5485], ["Ge", "2a", 0, 0, 0.8256]], "relaxed_in": "r²SCAN", "before_relaxation": {"source": "a calculated one from the Open Quantum Materials Database", "space_group": "Imm2", "cell": {"a": 4.463, "b": 5.139, "c": 20.676}, "sites": [["Ba", "2a", 0, 0, 0], ["Ba", "2a", 0, 0, 0.3685], ["Ba", "2b", 0, 0.5, 0.6827], ["In", "2b", 0, 0.5, 0.2466], ["Al", "2b", 0, 0.5, 0.1154], ["Ge", "2a", 0, 0, 0.5488], ["Ge", "2a", 0, 0, 0.8244]]}}, "values": {"formation_energy_eV_per_atom": -0.622, "energy_above_hull_meV_per_atom": 17, "cohesive_energy_eV_per_atom": 3.46, "band_gap_eV": 0.0, "states_at_fermi_level_per_eV_per_atom": 0.38, "unenhanced_sommerfeld_coefficient_mJ_per_K2_per_mol_of_atoms": 0.9, "density_g_per_cm3": 4.97, "volume_Å3_per_atom": 33.34, "magnetic_order": "none", "dimensions_of_bonding": 3, "is_polar": true, "nearest_neighbours_Å": {"Al–Ge": 2.61, "In–Al": 2.68, "In–Ge": 2.73, "Ba–Al": 3.5, "Ba–Ge": 3.52, "Ba–In": 3.58}, "neighbours": {"Ba1": "2 Al at 3.50 Å, 5 Ge at 3.55 Å and 8 Ba (2 at 4.32, 4 at 4.33 and 2 at 4.43 Å)", "Ba2": "5 Ge (4 at 3.52 and 1 at 3.65 Å), 2 In at 3.58 Å and 8 Ba (4 at 4.33, 2 at 4.40 and 2 at 4.43 Å)", "Ba3": "4 In at 3.65 Å, 4 Al at 3.67 Å, 4 Ge (2 at 3.76 and 2 at 3.90 Å) and 6 Ba (2 at 4.32, 2 at 4.40 and 2 at 4.43 Å)", "In": "1 Al at 2.68 Å, 2 Ge at 2.73 Å and 6 Ba (2 at 3.58 and 4 at 3.65 Å)", "Al": "2 Ge at 2.61 Å, 1 In at 2.68 Å and 6 Ba (2 at 3.50 and 4 at 3.67 Å)", "Ge1": "2 Al at 2.61 Å (116° apart) and 7 Ba (4 at 3.55, 1 at 3.65 and 2 at 3.76 Å)", "Ge2": "2 In at 2.73 Å (109° apart) and 7 Ba (4 at 3.52, 1 at 3.55 and 2 at 3.90 Å)"}, "lowest_mixture_of_other_formulas": [{"formula": "Ba3Al2Ge2", "space_group": "Immm", "share_of_atoms": 0.5, "formation_energy_eV_per_atom": -0.586, "structure_is_from": "the Materials Project"}, {"formula": "BaGe", "space_group": "Cmcm", "share_of_atoms": 0.286, "formation_energy_eV_per_atom": -0.719, "structure_is_from": "the Materials Project"}, {"formula": "BaIn2", "space_group": "Imma", "share_of_atoms": 0.214, "formation_energy_eV_per_atom": -0.655, "structure_is_from": "the Materials Project"}], "energy_above_that_mixture_meV_per_atom": 17}, "notes_on_the_results": {"notes": ["The formation energy is relative to bcc Ba, tetragonal In, fcc Al and diamond Ge.", "No lower state came from starting with parallel or opposed spins."]}, "run_times": {"relaxation_and_ground_state": ["The learned potential PET-MAD, first guess at the structure, which DFT may not use (7 atoms): 9 s on 4 vCPUs (AMD EPYC).", "r²SCAN single point, 8 runs (7 atoms): from 9 s (128 k-points, light settings) to 30 s (48 k-points, spin-polarised) on 4 vCPUs (AMD EPYC), summing to 2.7 min.", "r²SCAN single point, 4 runs (14 atoms, spin-polarised, light settings): from 13 s (98 k-points) to 25 s (120 k-points) on 16 vCPUs (AMD EPYC), summing to 84 s.", "r²SCAN relaxation (7 atoms, 160 k-points, 6 steps): 13 s on 16 vCPUs (AMD EPYC).", "r²SCAN single point with band energies (7 atoms, 240 k-points, bands at 220 k-points): 15 s on 16 vCPUs (AMD EPYC).", "Together these used 41 vCPU-minutes."]}}